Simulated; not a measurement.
{"formula": "C16H13Cl2N3S", "space_group": "C2/c", "property": "band gap", "method": {"name": "HSE06, without phonons or spin–orbit coupling, but for the values that name the coupling", "program": "dft", "known_error": ""}, "notes": ["Coordinates of k are in the reciprocal axes of the conventional cell."], "structure": {"cell": {"a": 7.624, "b": 17.585, "c": 11.159, "beta": 91.51}, "sites": [["C", "4e", 0, 0.1917, 0.25], ["C", "4e", 0, 0.7924, 0.25], ["C", "8f", 0.0919, 0.0867, 0.8375], ["C", "8f", 0.0943, 0.1648, 0.8381], ["C", "8f", 0.1585, 0.4432, 0.4108], ["C", "8f", 0.1646, 0.4797, 0.8855], ["C", "8f", 0.183, 0.0385, 0.9271], ["C", "8f", 0.2338, 0.4177, 0.5184], ["C", "8f", 0.2436, 0.4309, 0.9679], ["H", "4e", 0, 1.0082, 0.25], ["H", "8f", 0.1194, 0.1581, 0.2455], ["H", "8f", 0.0984, 0.4028, 0.349], ["H", "8f", 0.1115, 0.4568, 0.8022], ["H", "8f", 0.1691, 0.1948, 0.9064], ["H", "8f", 0.2299, 0.3579, 0.542], ["H", "8f", 0.2473, 0.3705, 0.9493], ["N", "4e", 0, 0.9503, 0.25], ["N", "8f", 0.187, 0.0362, 0.4022], ["S", "4e", 0, 0.6959, 0.25], ["Cl", "8f", 0.0175, 0.2482, 0.3822]], "relaxed_in": "r²SCAN+rVV10", "starting_structure": "a measured one from the Crystallography Open Database"}, "values": {"band_gap_eV": 2.72, "gap_type": "indirect", "valence_top_at": "zone-boundary point k = (0, 1, 0)", "conduction_bottom_at": "Γ", "least_direct_gap_eV": 2.76, "least_direct_gap_at": "Γ", "band_gap_with_spin_orbit_eV": 2.72}, "ground_state": {"method": "r²SCAN+rVV10", "program": "dft", "energy_above_hull_meV_per_atom": 286, "band_gap_eV": 1.96, "magnetic_order": "none"}, "notes_on_the_results": {"notes": ["Spin–orbit coupling doesn't change the gap in r²SCAN on this structure, and so is taken not to change HSE06's."]}, "run_times": {"this_property": ["HSE06 single point with band energies (70 atoms, 12 k-points, bands at 6 k-points): 55 s on 32 vCPUs (Intel Xeon).", "r²SCAN single point, 2 runs (70 atoms): 15 s (12 k-points) and 35 s (60 k-points) on 16 vCPUs (Intel Xeon).", "r²SCAN single point with band energies, 3 runs (70 atoms, 12 k-points): from 9 s (bands at 10 k-points) to 32 s (bands at 21 k-points) on 16 vCPUs (Intel Xeon), summing to 71 s.", "r²SCAN+SOC single point with band energies (70 atoms, 12 k-points, with a search for the band edges over many further k-points): 42 s on 16 vCPUs (Intel Xeon).", "Together these used 73 vCPU-minutes.", "Of these, the runs added for a study of the band edges with spin–orbit coupling (methods run: r²SCAN, r²SCAN+SOC) used 43 vCPU-minutes.", "A calculation may also rest on runs that weren't added for it."]}}